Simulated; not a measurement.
{"formula": "Cr3Pd7", "space_group": "C2/m", "property": "magnetic ground state among collinear orders", "method": {"name": "r²SCAN", "program": "dft", "known_error": "On metals of V to Ni other than oxides and halides in our tests, it told rightly whether a magnet has a net moment or is an antiferromagnet in 82 of 96, made strong magnets' net moments 14% too large on average, and gave moments to 13 of 22 that have no magnetic order. Its competing phases and elements may have used any of our builds. Put on one zero, their energies agreed within 0.13 meV per atom in nine of ten, but about one magnetic run in fifty ended in another state."}, "notes": ["The moments are spins alone, and a site's is that within a sphere whose radius is about 0.4 of its atom's shortest bond.", "A label such as Cr1 counts that element's sites, in the structure's order.", "r²SCAN puts the magnetic metals Cr, Fe and Co too low in energy beside many of their compounds, so one that has been made can seem unstable, most of all where that element is among its competing phases.", "Plain r²SCAN's moments in the antiferromagnetic metals that we tested were about right where the measured ones are large, but 1 to 2 μB too high where those are about 2 μB or less. Plain r²SCAN also gives moments, small or large, to many metals that have no magnetic order."], "caution": "Some of these results are doubtful; see the notes after them.", "structure": {"cell": {"a": 14.033, "b": 3.933, "c": 5.479, "beta": 102.66}, "sites": [["Cr", "2a", 0, 0, 0], ["Cr", "4i", 0.1963, 0, 0.6117], ["Pd", "2c", 0, 0, 0.5], ["Pd", "4i", 0.2023, 0, 0.1145], ["Pd", "4i", 0.395, 0, 0.6839], ["Pd", "4i", 0.4023, 0, 0.1886]], "relaxed_in": "r²SCAN", "starting_structure": "a calculated one from the Alexandria database"}, "values": {"magnetic_order": "antiferromagnetic", "kind_of_order_is_decided_in_this_method": true, "net_moment_μB_per_formula_unit": 0.0, "site_moments_μB": {"Cr1": [3.43, -3.43], "Cr2": [3.33, -3.33], "Pd4": [0.09, -0.09]}, "list_of_orders": [{"order": "the ground state's order (spins opposed in half of the Cr2–Cr2 pairs at 3.02 Å, all of the Cr1–Cr2 pairs at 3.80 Å and all at 3.82 Å)", "energy_meV_per_magnetic_atom": -132}, {"order": "spins opposed in all of the Cr2–Cr2 pairs at 3.02 Å, none of the Cr1–Cr2 pairs at 3.80 Å and none at 3.82 Å", "energy_meV_per_magnetic_atom": -85}, {"order": "spins opposed in all of the Cr2–Cr2 pairs at 3.02 Å, half of the Cr1–Cr2 pairs at 3.80 Å and half at 3.82 Å", "energy_meV_per_magnetic_atom": -78}, {"order": "parallel spins", "energy_meV_per_magnetic_atom": 0}]}, "ground_state": {"method": "r²SCAN", "program": "dft", "energy_above_hull_meV_per_atom": 1}, "notes_on_the_results": {"notes": ["By their coarse meshes of k-points, the list's energies can be several meV off.", "Spins are opposed in half of the Cr2–Cr2 pairs at 2.91 Å and in all of the Cr1–Cr2 pairs at 3.84 Å.", "This is the lowest state found from 13 collinear starts. The list's distances and energies, per Cr, are from rougher runs with fewer k-points, on the structure relaxed from parallel spins. With the two compared states relaxed and with the full k-points, this state lies 145 meV per Cr below parallel spins. The list leaves out further states, from −58 up.", "In its magnetic order, a distortion shifts atoms by up to 0.02 Å, which is averaged out in the structure that is given."]}}